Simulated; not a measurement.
{"material": "amorphous SiO₂/largely crystalline HfO₂ with an oxide layer of 75% Zr and 25% La", "family": "dipole layers between amorphous silica and largely crystalline hafnia", "design": {"dopant": "La", "codopant": "Zr", "share": 75}, "added_cations_1e14_per_cm2": {"La": 1.81, "Zr": 5.44}, "method": "Learned potentials made this structure. NEP89 quenched the two films, and PET-MAD relaxed them, and then, with every mass set to 25 u, melted the middle of the stack at 5000 K, held it at 3200 K for 4.5 ps, cooled it to 1400 K in 9 ps and then to 100 K, and relaxed it. r²SCAN at 500 eV (PAW, Γ point, dipole correction) then relaxed it for up to 12 steps, towards 0.12 eV/Å. Atoms tagged 0 stayed where the potentials put them, and those tagged 2 moved as one body. The undoped stacks' and crystalline oxides' values were calculated beforehand in the DFT code, with the same PAW files. A threshold shift is the vacuum step of a blank, which is the same stack with a layer of HfO₂, less this stack's.", "check_against_measurements": "This method missed its check: for six elements, differences between mean shifts were 0.32 V off, where 0.25 was allowed and predicting no change gives 0.44. That supports a large change's direction, and not its size. The other quantities are unchecked. No measured shift was compared for Zr.", "limits": "There is no silicon channel, gate metal or fixed charge, and the layer was put at the interface by hand. The potentials have no explicit long-range electrostatics. PET-MAD's energies favour large dipoles more than r²SCAN's do, so it probably exaggerates differences between layers. The slab's free faces can set its gap. The melt's height is fixed by an assumed volume for each oxide, which the added thickness mostly repeats.", "note": "This is one small glass. Its step scatters from glass to glass by 0.6 to 1.2 V, depending on the layer, so only the mean of many is a prediction. A state's shares are as the DFT code divides it among the atoms, and another division would give other shares.", "zero_of_the_shifts": "The blank only adds HfO₂ to HfO₂, which should shift nothing, yet its vacuum step lies 0.26 ± 0.05 V from that of the stack with no layer, for an unknown cause. So the zero of these shifts is unsure by about that much, and those from the blank were mostly more negative than the measured ones. This layer's mean shift is negative from the blank and positive from the stack with no layer, so the calculation doesn't show which way it moves a threshold.", "threshold_shift_of_all_cells_V": {"mean": -0.254, "standard_error": 0.067, "cells": 128, "mean_from_the_stack_with_no_layer": 0.01}, "r2SCAN": {"vacuum_step_hafnia_less_silica_eV": -1.001, "slab_gap_eV": 4.418, "highest_filled_state_shares": {"O": 0.94, "Si": 0.0, "Hf": 0.05, "Zr": 0.0, "La": 0.0}, "lowest_empty_state_shares": {"O": 0.32, "Si": 0.01, "Hf": 0.1, "Zr": 0.53, "La": 0.05}, "threshold_shift_V": -0.265, "largest_force_left_eV_per_angstrom": 0.118, "dopants": {"La": {"effective_coordination_number": 5.76, "oxygen_bond_angstrom": 2.435, "share_of_its_oxygens_on_Si": 0.31, "share_of_its_oxygens_on_Hf": 0.85}, "Zr": {"effective_coordination_number": 5.28, "oxygen_bond_angstrom": 2.082, "share_of_its_oxygens_on_Si": 0.35, "share_of_its_oxygens_on_Hf": 0.62}}, "Si_O_Si_bridges": 41, "oxygens_on_one_Si": 14, "O_O_bonds": 0}, "structure_from_the_learned_potentials": {"cell_angstrom": [10.5, 10.5, 29.0], "elements": "O O Si O O O O O O Si Si O Si Si Si O O O Si O O O Si O O O Si Si O O Si O O O Si O Si O O Si O O O O O Si O Si O Si Si O O Si Si Si O O O O O Si O O O O Si Si O O O O Hf O O Hf Hf O O Hf O O O Hf O O O O O O O O O Hf O O O Hf Hf O O Hf O Hf O O Hf O Hf O Hf O O O Hf O Hf Hf O O O O O Hf Hf O Hf Hf Hf Hf O O O O O O Hf O O O O Hf O O Zr O O Zr Zr La Zr O O O O O O O O La Zr O O O O Zr O", "tags": "01111011100000101111101111100001011011100010001001100011011011101101010121122121111122211211222211222111122221212111122222112112111111221122222211111111111111111111111", "positions_angstrom": [[4.499, 5.243, 7.951], [1.743, 2.096, 9.587], [4.372, 2.299, 13.35], [7.469, 8.686, 13.9], [5.374, 6.788, 13.042], [5.368, 9.921, 7.781], [7.726, 5.448, 13.706], [8.654, 9.797, 11.677], [0.244, 6.023, 9.86], [0.792, 3.009, 8.602], [7.914, 2.068, 6.327], [8.447, 5.785, 8.461], [2.76, 0.124, 5.587], [0.438, 2.083, 5.817], [9.432, 5.052, 9.653], [2.792, 8.955, 5.174], [1.765, 6.892, 11.826], [0.59, 10.237, 10.361], [0.707, 7.447, 12.907], [8.753, 4.873, 11.122], [0.412, 9.122, 12.806], [0.823, 3.657, 5.432], [5.938, 7.344, 11.624], [6.05, 1.335, 9.727], [6.518, 2.586, 16.551], [7.186, 2.704, 11.606], [2.063, 0.543, 10.223], [3.788, 9.513, 7.975], [1.086, 4.467, 7.883], [6.609, 2.054, 5.322], [2.963, 7.455, 6.004], [5.226, 6.673, 10.298], [4.731, 3.863, 5.697], [4.704, 1.985, 11.789], [4.527, 5.355, 9.586], [4.02, 1.155, 5.169], [1.568, 5.655, 10.756], [6.719, 8.035, 16.698], [6.072, 9.009, 11.682], [8.201, 5.135, 7.004], [9.337, 1.757, 5.574], [6.716, 5.608, 6.435], [10.225, 1.259, 12.402], [8.079, 3.522, 7.032], [2.84, 0.066, 7.206], [6.01, 0.874, 8.197], [5.283, 3.987, 10.129], [5.057, 2.26, 5.855], [9.622, 5.495, 6.234], [7.158, 2.266, 13.158], [5.784, 2.566, 10.746], [3.342, 8.028, 7.482], [1.396, 0.926, 5.127], [5.08, 5.308, 6.422], [5.138, 8.576, 16.669], [8.453, 5.921, 12.322], [7.493, 1.018, 7.518], [2.364, 0.973, 11.745], [3.176, 3.39, 13.448], [1.676, 6.366, 6.021], [2.964, 5.479, 9.968], [7.305, 9.626, 12.592], [9.894, 3.495, 9.323], [4.261, 6.503, 5.624], [3.185, 10.039, 9.496], [9.826, 6.663, 12.754], [0.707, 5.04, 6.371], [10.208, 10.304, 11.735], [0.707, 1.94, 7.399], [1.264, 4.243, 11.444], [5.08, 1.998, 7.468], [6.995, 0.624, 13.313], [9.075, 4.706, 22.334], [9.829, 8.262, 15.847], [4.093, 1.124, 14.389], [3.824, 2.119, 23.44], [7.324, 2.12, 23.442], [1.918, 5.215, 16.25], [5.573, 6.068, 23.815], [3.991, 1.105, 19.751], [2.102, 10.479, 20.156], [5.872, 7.362, 19.601], [8.932, 5.734, 16.056], [6.565, 7.092, 14.752], [0.32, 8.842, 22.058], [9.076, 3.264, 23.864], [3.823, 8.842, 22.055], [5.817, 2.975, 13.823], [5.525, 10.257, 20.226], [3.827, 6.12, 21.856], [9.108, 4.85, 20.28], [0.737, 7.585, 17.883], [7.318, 8.84, 22.056], [9.068, 9.954, 22.341], [7.321, 6.122, 21.856], [9.069, 0.82, 23.814], [4.675, 7.667, 15.371], [0.55, 6.442, 19.703], [5.571, 9.958, 22.344], [7.328, 3.591, 22.048], [2.072, 3.261, 23.857], [0.149, 0.936, 19.759], [1.431, 2.435, 16.661], [7.688, 4.233, 15.636], [8.819, 2.071, 19.665], [0.324, 6.122, 21.855], [5.576, 4.708, 22.333], [5.572, 0.823, 23.82], [0.32, 7.365, 23.444], [9.006, 7.179, 19.458], [3.822, 7.366, 23.444], [0.339, 10.247, 18.203], [9.068, 8.51, 23.869], [5.513, 4.869, 20.16], [9.324, 3.696, 18.646], [2.283, 7.677, 19.817], [5.312, 3.696, 18.124], [0.322, 2.118, 23.438], [2.071, 6.066, 23.811], [3.826, 3.59, 22.046], [2.072, 0.819, 23.811], [0.32, 0.871, 21.855], [0.357, 3.548, 14.024], [7.258, 0.755, 19.76], [7.318, 7.366, 23.445], [7.332, 4.597, 18.209], [2.154, 3.927, 18.009], [2.071, 9.953, 22.339], [7.306, 6.041, 19.76], [4.061, 6.531, 19.661], [5.843, 2.107, 19.268], [9.132, 3.116, 16.717], [0.678, 2.745, 19.077], [2.046, 5.076, 20.057], [3.829, 0.871, 21.857], [2.071, 8.509, 23.867], [2.953, 1.18, 16.042], [3.862, 3.151, 16.652], [7.319, 0.872, 21.858], [0.324, 3.591, 22.044], [5.569, 8.512, 23.873], [2.075, 4.705, 22.333], [9.072, 6.068, 23.812], [5.574, 3.266, 23.859], [2.166, 9.195, 18.312], [5.345, 10.174, 16.269], [2.077, 9.667, 16.194], [1.337, 2.614, 12.544], [0.489, 9.599, 14.975], [3.74, 5.254, 15.018], [10.338, 2.215, 15.327], [1.362, 1.0, 14.575], [8.243, 2.678, 14.29], [1.256, 7.37, 14.429], [3.523, 2.947, 19.188], [3.948, 5.321, 18.064], [6.0, 5.296, 15.742], [9.006, 10.108, 20.208], [4.066, 8.288, 17.879], [8.884, 8.792, 17.875], [7.045, 0.781, 15.995], [7.518, 6.981, 11.552], [0.26, 5.118, 18.122], [9.292, 0.361, 15.479], [7.549, 0.242, 17.812], [0.28, 6.421, 16.234], [3.351, 0.469, 17.972]]}, "structure_after_r2SCAN": {"cell_angstrom": [10.5, 10.5, 29.0], "elements": "O O Si O O O O O O Si Si O Si Si Si O O O Si O O O Si O O O Si Si O O Si O O O Si O Si O O Si O O O O O Si O Si O Si Si O O Si Si Si O O O O O Si O O O O Si Si O O O O Hf O O Hf Hf O O Hf O O O Hf O O O O O O O O O Hf O O O Hf Hf O O Hf O Hf O O Hf O Hf O Hf O O O Hf O Hf Hf O O O O O Hf Hf O Hf Hf Hf Hf O O O O O O Hf O O O O Hf O O Zr O O Zr Zr La Zr O O O O O O O O La Zr O O O O Zr O", "tags": "01111011100000101111101111100001011011100010001001100011011011101101010121122121111122211211222211222111122221212111122222112112111111221122222211111111111111111111111", "positions_angstrom": [[4.499, 5.243, 7.951], [1.74, 2.098, 9.596], [4.363, 2.394, 13.252], [7.48, 8.73, 13.809], [5.419, 6.762, 13.017], [5.368, 9.921, 7.781], [7.701, 5.392, 13.576], [8.582, 9.826, 11.532], [0.241, 6.05, 9.788], [0.792, 3.009, 8.602], [7.914, 2.068, 6.327], [8.447, 5.785, 8.461], [2.76, 0.124, 5.587], [0.438, 2.083, 5.817], [9.447, 5.058, 9.617], [2.792, 8.955, 5.174], [1.743, 6.934, 11.73], [0.542, 10.244, 10.212], [0.684, 7.511, 12.794], [8.777, 4.881, 11.078], [0.351, 9.159, 12.63], [0.823, 3.657, 5.432], [5.944, 7.347, 11.603], [6.03, 1.317, 9.719], [6.5, 2.72, 16.369], [7.196, 2.732, 11.481], [2.04, 0.511, 10.182], [3.788, 9.513, 7.975], [1.086, 4.467, 7.883], [6.609, 2.054, 5.322], [2.963, 7.455, 6.004], [5.236, 6.691, 10.271], [4.731, 3.863, 5.697], [4.655, 2.049, 11.693], [4.533, 5.387, 9.568], [4.02, 1.155, 5.169], [1.567, 5.683, 10.678], [6.729, 8.081, 16.675], [6.027, 9.009, 11.63], [8.201, 5.135, 7.004], [9.337, 1.757, 5.574], [6.716, 5.608, 6.435], [10.17, 1.28, 12.232], [8.079, 3.522, 7.032], [2.84, 0.066, 7.206], [6.01, 0.874, 8.197], [5.297, 4.021, 10.073], [5.057, 2.26, 5.855], [9.622, 5.495, 6.234], [7.148, 2.297, 13.022], [5.769, 2.595, 10.673], [3.342, 8.028, 7.482], [1.396, 0.926, 5.127], [5.08, 5.308, 6.422], [5.174, 8.685, 16.548], [8.458, 5.937, 12.251], [7.493, 1.018, 7.518], [2.327, 0.893, 11.71], [3.143, 3.448, 13.354], [1.676, 6.366, 6.021], [2.974, 5.53, 9.921], [7.267, 9.65, 12.495], [9.885, 3.494, 9.293], [4.261, 6.503, 5.624], [3.179, 10.014, 9.481], [9.817, 6.684, 12.735], [0.707, 5.04, 6.371], [10.137, 10.325, 11.57], [0.707, 1.94, 7.399], [1.284, 4.263, 11.339], [5.08, 1.998, 7.468], [6.953, 0.656, 13.188], [9.041, 4.935, 22.082], [9.834, 8.419, 15.597], [4.139, 1.208, 14.29], [3.789, 2.348, 23.187], [7.289, 2.349, 23.189], [1.809, 5.347, 15.993], [5.538, 6.297, 23.562], [3.974, 1.329, 19.509], [2.073, 10.696, 19.914], [5.805, 7.576, 19.449], [8.697, 6.051, 15.81], [6.689, 7.13, 14.762], [0.285, 9.071, 21.806], [9.042, 3.493, 23.611], [3.789, 9.071, 21.803], [5.826, 3.055, 13.665], [5.497, 10.478, 19.984], [3.793, 6.349, 21.604], [9.073, 5.099, 20.04], [0.706, 7.772, 17.643], [7.283, 9.07, 21.804], [9.034, 10.183, 22.089], [7.287, 6.351, 21.604], [9.035, 1.049, 23.561], [4.764, 7.77, 15.25], [0.492, 6.658, 19.464], [5.537, 10.187, 22.092], [7.294, 3.82, 21.795], [2.038, 3.49, 23.605], [0.121, 1.153, 19.522], [1.385, 2.584, 16.486], [7.632, 4.316, 15.462], [8.782, 2.283, 19.463], [0.29, 6.351, 21.602], [5.542, 4.937, 22.08], [5.538, 1.052, 23.568], [0.286, 7.594, 23.192], [8.967, 7.415, 19.236], [3.788, 7.595, 23.192], [0.35, 10.479, 17.96], [9.033, 8.739, 23.616], [5.471, 5.08, 19.892], [9.27, 3.902, 18.459], [2.22, 7.891, 19.61], [5.27, 3.916, 17.864], [0.288, 2.348, 23.186], [2.037, 6.295, 23.558], [3.792, 3.819, 21.794], [2.037, 1.048, 23.559], [0.285, 1.1, 21.602], [0.232, 3.596, 13.782], [7.222, 0.973, 19.51], [7.284, 7.595, 23.193], [7.313, 4.779, 17.99], [2.096, 4.131, 17.779], [2.037, 10.182, 22.087], [7.256, 6.279, 19.5], [4.0, 6.736, 19.416], [5.81, 2.318, 19.012], [9.162, 3.382, 16.505], [0.627, 2.971, 18.867], [1.995, 5.29, 19.8], [3.795, 1.1, 21.604], [2.037, 8.738, 23.614], [2.926, 1.39, 15.875], [3.817, 3.313, 16.422], [7.285, 1.101, 21.605], [0.29, 3.82, 21.792], [5.534, 8.742, 23.621], [2.041, 4.934, 22.08], [9.038, 6.297, 23.56], [5.54, 3.495, 23.607], [2.144, 9.386, 18.099], [5.445, 10.247, 16.109], [2.084, 9.826, 15.99], [1.316, 2.601, 12.422], [0.527, 9.744, 14.769], [3.696, 5.5, 14.807], [10.305, 2.331, 15.176], [1.361, 1.173, 14.368], [8.194, 2.651, 14.202], [1.294, 7.489, 14.289], [3.484, 3.157, 18.942], [3.874, 5.53, 17.802], [5.921, 5.34, 15.64], [8.99, 10.326, 19.957], [4.044, 8.435, 17.712], [8.925, 9.031, 17.648], [7.038, 0.928, 15.771], [7.534, 7.013, 11.493], [0.177, 5.336, 17.879], [9.316, 0.478, 15.326], [7.57, 0.437, 17.594], [0.16, 6.558, 16.029], [3.37, 0.63, 17.744]]}, "run_times": ["melt and quench of 2 cells with the learned potential PET-MAD, 64 runs (167 atoms): 2,457 to 5,868 s each on 4 vCPUs (AMD EPYC, Intel Xeon).", "r²SCAN relaxation, 128 runs (167 atoms): 83 to 925 s each on 16 vCPUs (AMD EPYC, Intel Xeon).", "HSE06 single point, 4 runs (167 atoms): 431 to 597 s each on 16 vCPUs (AMD EPYC)."]}